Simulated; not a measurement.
{"material": "Pt(111) on MoN(0001) (δ-MoN structure)", "family": "metal films on ceramics with which they would react", "design": {"metal": "Pt(111)", "substrate": "MoN(0001)"}, "interface": "Pt(111) on MoN(0001) (δ-MoN structure)", "metal_structure": "fcc", "model": "A clean film on a clean face, at 0 K. It is strained to a common cell with at least six of its atoms to a layer, and never to a smaller one or a multiple of that, even where the two lattices match, so it usually meets the face at many different sites. The work of adhesion is the work to part them, or twice the metal's surface energy if that is less. The contact angle follows from it by the Young–Dupré equation.", "method": "r²SCAN+rVV10 with PAW at 450 eV, in the DFT code. The learned potential PET-MAD searched for the face's reconstruction and the film's placing, and DFT relaxed the lowest that it found, with the ceramic's lower half held and the film's outer layers rigid. There is no dipole correction. Each material's crystal and surface energy, and an insulator's band edges, were calculated once beforehand, and aren't among this design's timed runs.", "check_against_measurements": {"summary": "This method failed its check. On 45 pairs that would react, changes in the work of adhesion were 1.3 J/m² from those of liquid drops, mostly read at second hand, where 0.45 was allowed and predicting none gives 0.94. Under half of the large changes had the right sign. The drops' works were divided by 0.78, for temperature. A real drop lies on the products of its reaction, while this film lies on the unreacted crystal. The angle was not scored, and the height and any barrier are unchecked.", "properties": {}}, "caution": "Some of these results are doubtful; see the notes after them.", "work_of_adhesion_J_per_m2": 2.98, "work_to_part_J_per_m2": 2.98, "work_to_part_before_sides_relax_J_per_m2": 3.94, "work_to_part_by_PET_MAD_J_per_m2": 2.06, "given_back_as_sides_relax_J_per_m2": {"film": 0.82, "ceramic": 0.13}, "contact_angle_degrees": 65, "metal_surface_energy_J_per_m2": 2.1, "ceramic_surface_energy_mean_of_both_faces_J_per_m2": 2.77, "first_layer_above_highest_ceramic_atom_angstrom": 1.45, "first_layer_to_nearest_ceramic_atom": {"Pt–N": {"least_angstrom": 1.93, "mean_angstrom": 2.37, "film_atoms": 13, "film_atoms_near_the_least": 8, "near_means_within_angstrom": 0.35}, "Pt–Mo": {"least_angstrom": 2.65, "mean_angstrom": 2.98, "film_atoms": 13, "film_atoms_near_the_least": 8, "near_means_within_angstrom": 0.35}}, "in_the_top_angstrom_of_a_cell_of_the_bare_face": "2 N", "area_angstrom2": 85.1, "film_principal_strains": [-0.0095, -0.0095], "angle_as_laid_between_film_shortest_in_plane_bond_and_face_shortest_repeat_degrees": 16.1, "k_mesh": [3, 3, 1], "crystals": ["MoN is indexed in P63mc, with a = 5.723 Å, c = 5.630 Å, as DFT relaxed it. It started from the Crystallography Open Database's entry 1532798, which PET-MAD relaxed first."], "structure_relaxed_by_PET_MAD": {"cell_angstrom": [[-8.585, 4.957, 0.0], [-0.0, -9.913, 0.0], [0.0, 0.0, 30.4]], "elements": ["N", "N", "N", "N", "N", "N", "N", "N", "N", "Mo", "Mo", "Mo", "Mo", "Mo", "Mo", "Mo", "Mo", "Mo", "Mo", "Mo", "Mo", "N", "N", "N", "N", "N", "N", "N", "N", "N", "N", "N", "N", "Mo", "Mo", "Mo", "Mo", "Mo", "Mo", "Mo", "Mo", "Mo", "Mo", "Mo", "Mo", "N", "N", "N", "N", "N", "N", "N", "N", "N", "N", "N", "N", "Mo", "Mo", "Mo", "Mo", "Mo", "Mo", "Mo", "Mo", "Mo", "Mo", "Mo", "Mo", "N", "N", "N", "N", "N", "N", "N", "N", "N", "N", "N", "N", "Mo", "Mo", "Mo", "Mo", "Mo", "Mo", "Mo", "Mo", "Mo", "Mo", "Mo", "Mo", "N", "N", "N", "Pt", "Pt", "Pt", "Pt", "Pt", "Pt", "Pt", "Pt", "Pt", "Pt", "Pt", "Pt", "Pt", "Pt", "Pt", "Pt", "Pt", "Pt", "Pt", "Pt", "Pt", "Pt", "Pt", "Pt", "Pt", "Pt", "Pt", "Pt", "Pt", "Pt", "Pt", "Pt", "Pt", "Pt", "Pt", "Pt", "Pt", "Pt", "Pt", "Pt", "Pt", "Pt", "Pt", "Pt", "Pt", "Pt", "Pt", "Pt", "Pt", "Pt", "Pt", "Pt"], "positions_angstrom": [[-5.732, -1.66, 5.509], [-0.009, -1.66, 5.509], [-2.871, -6.616, 5.509], [-1.429, -4.122, 5.507], [-4.291, 0.835, 5.507], [-7.153, -4.122, 5.507], [-1.439, -9.08, 5.5], [-4.301, -4.124, 5.5], [-7.163, 0.833, 5.5], [-2.863, -4.957, 6.669], [-5.725, -0.0, 6.669], [-0.001, -0.0, 6.669], [-7.198, 2.454, 6.607], [-1.475, -7.459, 6.607], [-4.337, -2.502, 6.607], [-1.388, -2.505, 6.612], [-4.25, 2.451, 6.612], [-7.111, -2.505, 6.612], [-0.003, -4.912, 6.61], [-2.865, 0.045, 6.61], [-5.726, -4.912, 6.61], [-2.858, -1.658, 7.914], [-5.72, 3.298, 7.914], [-8.582, -1.658, 7.914], [-1.422, -4.136, 8.093], [-4.283, 0.82, 8.093], [-7.145, -4.136, 8.093], [-7.176, 0.84, 8.061], [-1.452, -9.073, 8.061], [-4.314, -4.116, 8.061], [-8.584, 3.303, 8.106], [-2.861, -6.61, 8.106], [-5.722, -1.653, 8.106], [-2.931, -4.899, 9.484], [-5.793, 0.058, 9.484], [-0.07, -9.855, 9.484], [-1.541, -2.44, 9.449], [-4.403, 2.517, 9.449], [-7.264, -2.44, 9.449], [-2.814, -0.127, 9.457], [-5.675, -5.083, 9.457], [-8.537, -0.127, 9.457], [-4.172, -2.451, 9.453], [-7.034, 2.506, 9.453], [-1.311, -7.408, 9.453], [-0.0, -3.304, 10.747], [-2.862, 1.652, 10.747], [-5.723, -3.304, 10.747], [-4.293, -0.826, 10.925], [-7.155, 4.131, 10.925], [-1.432, -5.782, 10.925], [-2.862, -3.305, 10.925], [-5.723, 1.651, 10.925], [-0.0, -8.262, 10.925], [-1.43, -0.826, 10.925], [-4.292, -5.782, 10.925], [-7.154, -0.826, 10.925], [-2.82, -5.026, 12.32], [-5.682, -0.076, 12.326], [-8.536, -5.024, 12.301], [-7.26, 2.468, 12.296], [-1.539, -7.452, 12.269], [-4.4, -2.495, 12.302], [-1.336, -2.496, 12.312], [-4.197, 2.462, 12.292], [-7.06, -2.504, 12.293], [-0.051, -4.827, 12.275], [-2.918, 0.122, 12.258], [-5.774, -4.834, 12.28], [-2.863, -1.673, 13.682], [-5.739, -6.597, 13.694], [-0.005, -6.608, 13.644], [-1.442, -4.117, 13.754], [-4.298, 0.838, 13.737], [-7.162, -4.128, 13.752], [-7.141, 0.825, 13.686], [-1.428, -9.103, 13.647], [-4.302, -4.13, 13.718], [-0.035, -1.634, 16.196], [-2.906, -6.643, 16.106], [-5.778, -1.692, 16.135], [-2.884, -4.942, 15.078], [-5.707, 0.004, 15.086], [-0.032, -9.919, 15.043], [-1.456, -2.486, 15.103], [-4.344, -7.435, 15.06], [-7.205, -2.473, 15.058], [-2.886, -0.038, 15.048], [-5.739, -4.969, 15.113], [-8.581, -0.032, 15.067], [-4.27, -2.49, 15.102], [-7.145, 2.47, 15.074], [-1.455, -7.442, 14.994], [-7.187, 0.787, 16.206], [-1.513, -9.094, 16.158], [-4.332, -4.18, 16.3], [-11.292, -1.485, 18.064], [-8.653, -1.672, 17.396], [-6.012, -1.828, 18.103], [-12.196, 1.907, 18.014], [-10.08, -3.972, 18.097], [-7.372, -4.028, 17.336], [-13.698, -0.26, 17.963], [-9.961, -6.644, 17.933], [-7.347, -6.631, 17.95], [-13.485, -2.93, 17.767], [-9.906, 0.692, 17.342], [-7.204, -9.298, 18.148], [-12.386, -5.271, 17.612], [-12.637, 0.495, 20.358], [-10.017, -0.234, 20.094], [-7.415, -0.992, 20.3], [-13.305, 3.202, 20.364], [-12.018, -2.191, 20.404], [-9.34, -2.87, 20.323], [-6.728, -3.655, 20.134], [-11.339, -4.817, 20.284], [-8.694, -5.53, 20.236], [-6.052, -6.328, 20.246], [-10.702, -7.496, 20.302], [-8.093, -8.201, 20.366], [-13.997, -4.064, 20.262], [-13.803, 1.7, 22.634], [-11.161, 0.938, 22.634], [-8.52, 0.175, 22.634], [-5.878, -0.588, 22.634], [-13.143, -0.969, 22.634], [-10.501, -1.731, 22.634], [-7.859, -2.494, 22.634], [-12.482, -3.638, 22.634], [-9.841, -4.4, 22.634], [-7.199, -5.163, 22.634], [-11.822, -6.307, 22.634], [-9.18, -7.069, 22.634], [-6.539, -7.832, 22.634], [-11.602, -0.588, 24.9], [-8.96, -1.35, 24.9], [-6.318, -2.113, 24.9], [-12.262, 2.081, 24.9], [-10.941, -3.256, 24.9], [-8.3, -4.019, 24.9], [-14.243, 0.175, 24.9], [-10.281, -5.926, 24.9], [-7.639, -6.688, 24.9], [-13.583, -2.494, 24.9], [-9.62, 1.319, 24.9], [-6.979, -9.357, 24.9], [-12.922, -5.163, 24.9]]}, "structure_relaxed_by_DFT": {"cell_angstrom": [[-8.585, 4.957, 0.0], [-0.0, -9.913, 0.0], [0.0, 0.0, 30.4]], "elements": ["N", "N", "N", "N", "N", "N", "N", "N", "N", "Mo", "Mo", "Mo", "Mo", "Mo", "Mo", "Mo", "Mo", "Mo", "Mo", "Mo", "Mo", "N", "N", "N", "N", "N", "N", "N", "N", "N", "N", "N", "N", "Mo", "Mo", "Mo", "Mo", "Mo", "Mo", "Mo", "Mo", "Mo", "Mo", "Mo", "Mo", "N", "N", "N", "N", "N", "N", "N", "N", "N", "N", "N", "N", "Mo", "Mo", "Mo", "Mo", "Mo", "Mo", "Mo", "Mo", "Mo", "Mo", "Mo", "Mo", "N", "N", "N", "N", "N", "N", "N", "N", "N", "N", "N", "N", "Mo", "Mo", "Mo", "Mo", "Mo", "Mo", "Mo", "Mo", "Mo", "Mo", "Mo", "Mo", "N", "N", "N", "Pt", "Pt", "Pt", "Pt", "Pt", "Pt", "Pt", "Pt", "Pt", "Pt", "Pt", "Pt", "Pt", "Pt", "Pt", "Pt", "Pt", "Pt", "Pt", "Pt", "Pt", "Pt", "Pt", "Pt", "Pt", "Pt", "Pt", "Pt", "Pt", "Pt", "Pt", "Pt", "Pt", "Pt", "Pt", "Pt", "Pt", "Pt", "Pt", "Pt", "Pt", "Pt", "Pt", "Pt", "Pt", "Pt", "Pt", "Pt", "Pt", "Pt", "Pt", "Pt"], "positions_angstrom": [[-5.732, -1.66, 5.509], [-0.009, -1.66, 5.509], [-2.871, -6.616, 5.509], [-1.429, -4.122, 5.507], [-4.291, 0.835, 5.507], [-7.153, -4.122, 5.507], [-1.439, -9.08, 5.5], [-4.301, -4.124, 5.5], [-7.163, 0.833, 5.5], [-2.863, -4.957, 6.669], [-5.725, -0.0, 6.669], [-0.001, -0.0, 6.669], [-7.198, 2.454, 6.607], [-1.475, -7.459, 6.607], [-4.337, -2.502, 6.607], [-1.388, -2.505, 6.612], [-4.25, 2.451, 6.612], [-7.111, -2.505, 6.612], [-0.003, -4.912, 6.61], [-2.865, 0.045, 6.61], [-5.726, -4.912, 6.61], [-2.858, -1.658, 7.914], [-5.72, 3.298, 7.914], [-8.582, -1.658, 7.914], [-1.422, -4.136, 8.093], [-4.283, 0.82, 8.093], [-7.145, -4.136, 8.093], [-7.176, 0.84, 8.061], [-1.452, -9.073, 8.061], [-4.314, -4.116, 8.061], [-8.584, 3.303, 8.106], [-2.861, -6.61, 8.106], [-5.722, -1.653, 8.106], [-2.931, -4.899, 9.484], [-5.793, 0.058, 9.484], [-0.07, -9.855, 9.484], [-1.541, -2.44, 9.449], [-4.403, 2.517, 9.449], [-7.264, -2.44, 9.449], [-2.814, -0.127, 9.457], [-5.675, -5.083, 9.457], [-8.537, -0.127, 9.457], [-4.172, -2.451, 9.453], [-7.034, 2.506, 9.453], [-1.311, -7.408, 9.453], [0.0, -3.304, 10.747], [-2.862, 1.652, 10.747], [-5.723, -3.304, 10.747], [-4.293, -0.826, 10.925], [-7.155, 4.131, 10.925], [-1.432, -5.782, 10.925], [-2.862, -3.305, 10.925], [-5.723, 1.651, 10.925], [0.0, -8.262, 10.925], [-1.43, -0.826, 10.925], [-4.292, -5.782, 10.925], [-7.154, -0.826, 10.925], [-2.829, -4.969, 12.288], [-5.688, -0.016, 12.282], [-8.541, -4.967, 12.264], [-7.216, 2.401, 12.271], [-1.495, -7.507, 12.245], [-4.353, -2.556, 12.279], [-1.39, -2.535, 12.276], [-4.254, 2.427, 12.261], [-7.111, -2.534, 12.263], [-0.024, -4.826, 12.292], [-2.892, 0.124, 12.272], [-5.753, -4.831, 12.296], [-2.858, -1.657, 13.701], [-5.74, -6.583, 13.701], [-0.0, -6.594, 13.675], [-1.436, -4.097, 13.783], [-4.295, 0.848, 13.771], [-7.154, -4.114, 13.772], [-7.144, 0.836, 13.716], [-1.432, -9.097, 13.669], [-4.304, -4.108, 13.751], [-0.019, -1.59, 16.212], [-2.888, -6.61, 16.07], [-5.768, -1.661, 16.13], [-2.879, -4.908, 15.085], [-5.713, 0.029, 15.088], [-0.027, -9.894, 15.048], [-1.436, -2.459, 15.1], [-4.342, -7.394, 15.058], [-7.183, -2.455, 15.051], [-2.872, -0.038, 15.063], [-5.729, -4.945, 15.125], [-8.58, -0.012, 15.093], [-4.278, -2.462, 15.099], [-7.158, 2.483, 15.075], [-1.472, -7.438, 14.986], [-7.165, 0.816, 16.203], [-1.478, -9.059, 16.145], [-4.285, -4.142, 16.326], [-11.31, -1.552, 18.015], [-8.647, -1.682, 17.314], [-6.018, -1.817, 18.079], [-12.209, 1.894, 17.971], [-10.085, -4.017, 18.073], [-7.349, -4.029, 17.346], [-13.68, -0.317, 17.896], [-9.959, -6.681, 17.857], [-7.347, -6.613, 17.875], [-13.49, -3.018, 17.604], [-9.911, 0.659, 17.384], [-7.204, -9.27, 18.136], [-12.354, -5.312, 17.534], [-12.73, 0.563, 20.318], [-10.095, -0.169, 20.066], [-7.494, -0.943, 20.269], [-13.365, 3.285, 20.335], [-12.082, -2.118, 20.362], [-9.408, -2.816, 20.274], [-6.809, -3.615, 20.088], [-11.414, -4.744, 20.252], [-8.768, -5.495, 20.204], [-6.11, -6.269, 20.204], [-10.778, -7.43, 20.252], [-8.165, -8.144, 20.32], [-14.057, -3.978, 20.229], [-13.871, 1.741, 22.571], [-11.23, 0.979, 22.571], [-8.588, 0.216, 22.571], [-5.946, -0.546, 22.571], [-13.211, -0.928, 22.571], [-10.569, -1.69, 22.571], [-7.928, -2.453, 22.571], [-12.55, -3.597, 22.571], [-9.909, -4.359, 22.571], [-7.267, -5.122, 22.571], [-11.89, -6.266, 22.571], [-9.248, -7.028, 22.571], [-6.607, -7.791, 22.571], [-11.67, -0.546, 24.838], [-9.028, -1.309, 24.838], [-6.387, -2.072, 24.838], [-12.33, 2.122, 24.838], [-11.01, -3.215, 24.838], [-8.368, -3.978, 24.838], [-14.311, 0.216, 24.838], [-10.349, -5.884, 24.838], [-7.708, -6.647, 24.838], [-13.651, -2.453, 24.838], [-9.689, 1.36, 24.838], [-7.047, -9.316, 24.838], [-12.991, -5.122, 24.838]]}, "notes_on_the_results": {"warnings": ["The first layer's atoms have moved sideways against one another by 0.5 Å in rms, so that layer has turned or rearranged under the rest of the film, and the results are for that structure. In PET-MAD this placing takes 2.06 J/m² to part, against a median of 2.06 for all 16.", "By PET-MAD's energies of known phases, these two would react, by 0.04 eV an atom. This is their contact before any new phase has grown."]}, "run_times": ["search of a film's placings with PET-MAD (148 atoms): 124 s on 16 vCPUs (AMD EPYC).", "r²SCAN+rVV10 relaxation of a slab, 5 runs (52 to 148 atoms): 54 to 1,137 s each on 16 vCPUs (AMD EPYC, Intel Xeon)."]}